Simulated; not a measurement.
{"formula": "La2MnPd3Sb4", "space_group": "P-4m2", "property": "electric field gradients and quadrupole couplings", "method": {"name": "r²SCAN", "program": "our DFT code", "known_error": "In our tests on 74 crystals, none a known magnet or with a U, 83 quadrupole couplings lay typically 10% from the measured ones, but small ones can be far off, and in four salts with nearly degenerate d orbitals Fe's Mössbauer splittings were mostly 1.6 to 3 times too large."}, "notes": ["The gradients are for atoms at rest. Vzz is the tensor's principal value of largest size. A coupling is the size of eQVzz/h, for the isotope's tabulated quadrupole moment Q (Stone, IAEA, INDC(NDS)-0833, 2021). A site's number counts its element's sites in the structure's order.", "Spin–orbit coupling is left out, which can move the gradients at and beside Sb. In our tests it moved some heavy elements' by next to nothing, and Bi's in Bi₂Se₃ by over half.", "The gradients are those of the magnetic state, whose order, uneven filling of the orbitals or slight distortion can give a site a gradient or an asymmetry that the structure's symmetry forbids. Where it makes a site's atoms differ, the largest is given. An NQR line leaves out the hyperfine field of that order, which would split it.", "The remaining notes are on the crystal's structure and ground state.", "r²SCAN can give a metal moments that are too large, or that the real one lacks, and can choose the wrong order."], "caution": "Some of these results are doubtful; see the notes after them.", "structure": {"cell": {"a": 4.538, "c": 11.269}, "sites": [["La", "2g", 0, 0.5, 0.2489], ["Mn", "1a", 0, 0, 0], ["Pd", "1b", 0.5, 0.5, 0], ["Pd", "2g", 0, 0.5, 0.6325], ["Sb", "1c", 0.5, 0.5, 0.5], ["Sb", "1d", 0, 0, 0.5], ["Sb", "2g", 0, 0.5, 0.8648]], "relaxed_in": "r²SCAN", "starting_structure": "a calculated one from the Alexandria database"}, "values": {"sites": {"La": {"Vzz_1e21_V_per_m2": 3.73, "asymmetry": 0.13, "isotope": "139La", "quadrupole_coupling_size_MHz": 18.6, "highest_NQR_line_MHz": 3.97}, "Mn": {"Vzz_1e21_V_per_m2": -1.12, "asymmetry": 0.0, "isotope": "55Mn", "quadrupole_coupling_size_MHz": 8.97, "highest_NQR_line_MHz": 2.69}, "Pd1": {"Vzz_1e21_V_per_m2": -0.82, "asymmetry": 0.0, "isotope": "105Pd", "quadrupole_coupling_size_MHz": 13.1, "highest_NQR_line_MHz": 3.92}, "Pd2": {"Vzz_1e21_V_per_m2": -3.87, "asymmetry": 0.07, "isotope": "105Pd", "quadrupole_coupling_size_MHz": 61.7, "highest_NQR_line_MHz": 18.5}, "Sb1": {"Vzz_1e21_V_per_m2": -21.8, "asymmetry": 0.0, "Vzz_axis": "along c", "isotope": "121Sb", "quadrupole_coupling_size_MHz": 287, "highest_NQR_line_MHz": 86.0}, "Sb2": {"Vzz_1e21_V_per_m2": -23.4, "asymmetry": 0.0, "Vzz_axis": "along c", "isotope": "121Sb", "quadrupole_coupling_size_MHz": 307, "highest_NQR_line_MHz": 92.0}, "Sb3": {"Vzz_1e21_V_per_m2": -4.2, "asymmetry": 0.08, "Vzz_axis": "at right angles to c", "isotope": "121Sb", "quadrupole_coupling_size_MHz": 55.1, "highest_NQR_line_MHz": 16.5}}}, "ground_state": {"method": "r²SCAN", "program": "our DFT code", "energy_above_hull_meV_per_atom": 48, "magnetic_order": "antiferromagnetic"}, "notes_on_the_results": {"notes": ["By Löwdin's projections, Sb1's p orbital along the axis of Vzz holds 1.31 electrons, and the two across it 1.06 each on average; Sb2's p orbital along the axis of Vzz holds 1.32 electrons, and the two across it 1.05 each on average; Sb3's p orbital along the axis of Vzz holds 1.34 electrons, and the two across it 1.29 each on average. These counts move charge from anions to cations, so they compare only between sites with like neighbours, and to about 0.03 electron. In our tests such counts followed large changes of a gradient, but not always those of about 10%.", "The gradient at Pd1 and Pd2 is what is left of large parts that cancel. In our repeats of gradients over 0.3 × 10²¹ V/m² that passed our other checks, our DFT code's and VASP's sizes differed by over a quarter at 3 of 36 sites of Pd and 12 of 55 of Pt.", "At La, Mn, Pd1 and Pd2, a coarser mesh of k-points may change the gradient by up to a quarter, or by 0.04 × 10²¹ V/m² where it is small."]}, "run_times": {"this_property": ["Our DFT code, r²SCAN single point with electric field gradients, 2 runs (20 atoms, spin-polarised): 44 s (192 k-points) and 66 s (392 k-points) on 16 vCPUs (AMD EPYC).", "Our DFT code, r²SCAN single point (20 atoms, 192 k-points, spin-polarised): 36 s on 16 vCPUs (AMD EPYC).", "Together these used 39 vCPU-minutes."]}}